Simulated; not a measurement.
{"title": "Selective deposition: binding and first reactions of Ru(acac)₃ [tris(acetylacetonato)ruthenium] on amorphous TiO₂ with 4.1 OH per nm²", "notation": "A star marks what is bound to the surface. acac is acetylacetonato.", "series": [{"series": "Selective deposition: Ru(acac)₃ [tris(acetylacetonato)ruthenium] on each surface", "what_changes": "the surface"}, {"series": "Selective deposition: each precursor on amorphous TiO₂ with 4.1 OH per nm²", "what_changes": "the precursor"}], "method": {"slab": "The slab is a free film of fixed area, which a learned potential quenched from the melt and r²SCAN+rVV10 relaxed. Its lower part is held, and its back is bare. r²SCAN+rVV10 chose the places of three split water molecules on top, and found none of the potential's annealed forms lower. For this record DFT relaxed all but the 47 held atoms of the slab's 117 (Ti₃₆H₆O₇₅), in a periodic cell of 13.00 by 13.00 Å at 120° (1.46 nm²) that is 35 Å high.", "dft": "Plane-wave PAW DFT, with a cutoff of 540 eV (around which the plane waves fade out), the Γ point alone, Gaussian smearing of 0.01 eV and a dipole correction. Each gas is one molecule in a box, at the same cutoff. Structures were converged on r²SCAN+rVV10's own forces, to 0.03 eV/Å unless a doubt says otherwise, by our optimiser, in which a learned potential only chooses the next point. Each energy is then a single point with a search for lower electronic states, magnetic ones included. The values in HSE06-D3(BJ), optB88-vdW and rev-vdW-DF2 are such single points on r²SCAN+rVV10's structures, and not those methods' own minima or saddles. ωB97M-V was run only where r²SCAN+rVV10 gives the slab a gap of over 1.2 eV in all the states concerned.", "search_for_poses": "Poses of the whole molecule were proposed by the learned potential PET-MAD-S 1.6.0 and another learned potential, from 240 starts and by brief heating. DFT relaxed 7 of the lowest. The bound state is the lowest that stayed whole, of those and of the reactions' own starts, and a lower one may exist.", "search_for_reactions": "The sorts of reaction were chosen by rule, from the molecule's groups and the face's sites. Each was searched with the potential PET-MAD (PET-MAD-S 1.6, learned from r²SCAN without spin), with D3(BJ) added, from many docked starts at a few sites of each kind and from the lowest poses, by climbing from half-made bonds and by driving them. A second search with a learned potential proposed further paths. DFT followed the likeliest paths of the likeliest sorts, going by their tops and by how firmly their products are held. A product is its own path's, and a lower one may lie at another site. A saddle has a negative curvature in DFT, and was followed down on both sides. No barrier was searched for between the gas, the bound state and a path's own start. A lower path, or another reaction altogether, may exist.", "warnings": "The optimiser's points go through the program's interface for dynamics, which can warn of a trajectory's energy whenever the search jumps to an unrelated structure. A real change of electronic state at a given structure shows against its single point, and is then listed as a doubt.", "states": "All of these are r²SCAN+rVV10's, unless a key names another method. An atom's number is its place in the cell, and a bonded neighbour is any atom within about 1.3 times the sum of the covalent radii, which at a saddle can be a mere contact. Energies count from the surface before the step, with any arriving gas far away. An imaginary wavenumber is from DFT's curvature along a direction that the optimiser's model gave, so its size is a lower limit. Atoms' moments are Hirshfeld's. A slab's gap and edges are those of the whole thin slab at its k-points, surface states and underside included, so they aren't the material's own. Where a molecule has no bound empty level, its LUMO is a state of its box. The dipole is the whole cell's, and is positive where its positive end is on top. Lists of vibrations hold the other atoms still, and so can give a smaller imaginary one. Positions are those of the molecule and the atoms that hold it, with the vacuum along +z."}, "known_errors": ["This method's transition states missed our check against measurements: r²SCAN+rVV10 put 18 of 19, mostly of small molecules on silicon and metals, lower against the gas than experiments do, and was off by 0.38 eV on average (76% of their mean size, or 3.7 decades in a rate at 250 °C), and rev-vdW-DF2 by 0.30 eV (59%). A second check judged r²SCAN+rVV10's mean errors by pass marks that we fixed beforehand. Its measurements are mostly of small molecules, and its desorptions mostly of weakly bound ones, near 200 K. The 55 free-energy barriers to desorption from metals were 22% off, mostly too high, which passes, but is no better than guessing one value for all (rev-vdW-DF2 was 30% off, mostly too low, and misses). Without Au and Ag r²SCAN+rVV10's error is 32%, which would miss. The 31 on bare oxides and graphite were 18% off, which passes (rev-vdW-DF2 was 29% off, and misses). The 20 prefactors of desorption were 1.5 decades off, mostly too high, which only just passes, but is no better than guessing one value for all. The 16 free-energy barriers to a first reaction on metals were 26% off, mostly too low, which misses (rev-vdW-DF2 was 26% off, mostly too low, and misses). The 14 free-energy barriers to a layer's decomposition on metals were 51% off, mostly too high, which misses, and is no better than guessing one value for all (rev-vdW-DF2 was 50% off, and misses). The worst was four times too high, in a perfect layer that left its fragments no free site, and 3 more layers gave no value. The 10 chances that a precursor reacts at a collision were 4.2 decades off, too high in 8, which misses, and is no better than guessing one value for all (rev-vdW-DF2 was 4.0 decades off, too high in 8, and misses). About half of those references are our estimates from the dose that saturates a face, whereas the calculation is for its best site. The 12 chances that H₂ or CH₄ reacts at a collision with a metal were 1.6 decades off, too high in 12, which passes (rev-vdW-DF2 was 1.0 decades off, too high in 10, and passes). The 43 full layers' densities were 27% off, which misses. On metals the outcome was right for 42 of 43 molecules that react on heating, and 18 of 27 that leave whole, which misses. Another 5 of its slowest cases hadn't ended. No rate was checked for a precursor of Mo, Ru or Hf, on a native oxide, or for any precursor on a layer.", "In r²SCAN+rVV10, 39 bound states moved by 0.02 eV on average (1% of the binding), and by 0.2 eV at most. The tops of 34 fastest reactions moved by 0.11 eV (11% of the barrier): four were lower by 0.1 to 0.5 eV, and three were higher, the worst by 0.8 and 1.2 eV. Once a slower reaction's top fell by 0.5 eV, which made it the fastest. Both searches share their potentials and their rules for sites, so they can miss the same path.", "Outside the rates, energies are electronic ones, extrapolated to no smearing, with no zero-point, thermal or entropy terms and no spin–orbit coupling. They hold for this slab and coverage, and the slab's size wasn't varied for this case.", "The face is one ideal slab, without steps, defects or impurities other than any that its description names, and it carries one such molecule in each cell.", "These are calculated steps on ideal slabs, and no forecast of whether or where a film grows, even where the methods agree. A rule that we built on such steps called 22 of 50 published cases of selective deposition rightly (44%), where always saying “no selectivity” gets 25."], "doubts": ["Some of these results are doubtful; see the notes after them."], "binding": {"value": {"quantity": "adsorption energy, which is negative where it binds. With its sign turned it's the barrier to desorption, if none lies in the way of adsorption", "eV": {"r²SCAN+rVV10": -1.51, "HSE06-D3(BJ)": -1.7, "optB88-vdW": -1.69, "rev-vdW-DF2": -1.23}, "agreement": "The slab's 4 methods with dispersion agree on the sign, and span 0.47 eV, or 31% of r²SCAN+rVV10's value."}, "relaxed_poses_above_the_lowest_in_r²SCAN+rVV10_eV": "0.00, 0.00, 0.24, 0.26, 0.30, 0.33, 0.50. These are the relaxations' own energies, before any search for a lower magnetic state.", "held_by": "1 hydrogen bond between its O and the face's H", "shortest_distances_Å": {"its O to the face's H": 1.7}, "states": {"the surface alone": {"bonded_neighbours_Å": {"Ti100": "O11 1.80, O115 1.81, O89 1.87, O71 1.91, O50 2.20", "H116": "O115 0.96"}, "bader_charges_e": {"Ti100": 2.33, "H116": 0.6}, "gap_eV": {"r²SCAN+rVV10": 3.22, "HSE06-D3(BJ)": 4.4}, "band_edges_from_the_vacuum_eV": {"r²SCAN+rVV10": {"highest_filled": -7.82, "lowest_empty": -4.6}, "HSE06-D3(BJ)": {"highest_filled": -8.55, "lowest_empty": -4.15}}, "dipole_e_Å": 0.3}, "the free molecule": {"bonded_neighbours_Å": {"Ru118": "O125 1.99, O121 1.99, O135 1.99, O149 2.00, O153 2.01, O139 2.01", "O121": "C120 1.28, Ru118 1.99", "O153": "C151 1.27, Ru118 2.01"}, "bader_charges_e": {"Ru118": 1.73, "O121": -1.14, "O153": -1.15}, "moments_muB": {"molecule": 1.0, "Ru118": 0.79}, "homo_lumo_gap_eV": {"r²SCAN+rVV10": 0.85, "HSE06-D3(BJ)": 2.41}}, "the bound molecule": {"bonded_neighbours_Å": {"Ti100": "O115 1.77, O11 1.83, O89 1.89, O71 1.92, O50 2.38", "H116": "O115 0.98", "Ru118": "O139 1.98, O135 1.99, O149 2.00, O125 2.01, O121 2.03, O153 2.04", "O121": "C120 1.29, Ru118 2.03", "O153": "C151 1.30, Ru118 2.04"}, "bader_charges_e": {"Ti100": 2.33, "H116": 0.64, "Ru118": 1.69, "O121": -1.19, "O153": -1.18, "sum over the atoms from the gas": 0.07}, "moments_muB": {"cell": 1.0, "Ru118": 0.77}, "gap_eV": {"r²SCAN+rVV10": 0.55, "HSE06-D3(BJ)": 1.94}, "dipole_e_Å": 0.95}}, "vibrations": {"method": "r²SCAN+rVV10, harmonic, with imaginary wavenumbers written as negative", "moving_atoms": "C15H22O6Ru", "zero_point_energy_less_the_reactants_eV": 0.06, "wavenumbers_per_cm": [3244, 3204, 3195, 3180, 3152, 3144, 3143, 3142, 3134, 3132, 3102, 3100, 3096, 3095, 3093, 3093, 3035, 3029, 3028, 3028, 3024, 3023, 1589, 1582, 1566, 1549, 1540, 1535, 1486, 1479, 1478, 1476, 1470, 1464, 1462, 1462, 1460, 1458, 1448, 1447, 1419, 1392, 1385, 1383, 1380, 1379, 1378, 1376, 1374, 1296, 1288, 1284, 1224, 1220, 1216, 1051, 1048, 1046, 1046, 1044, 1044, 1038, 1036, 1034, 1033, 1030, 1029, 966, 961, 959, 950, 949, 938, 824, 815, 810, 795, 703, 697, 689, 671, 667, 660, 650, 640, 631, 612, 560, 554, 554, 481, 465, 453, 448, 441, 428, 356, 349, 308, 304, 273, 270, 263, 259, 249, 240, 232, 229, 210, 201, 197, 184, 179, 172, 167, 146, 120, 118, 96, 80, 77, 72, 65, 60, 55, 52, 42, 36, 32, 29, 22, 19]}, "positions_Å": "O11 -1.19 9.05 13.86; O50 0.45 6.92 13.80; O71 -1.73 6.94 15.59; O89 1.34 8.91 15.38; Ti100 -0.48 8.40 15.42; O115 -1.10 9.71 16.43; H116 -0.71 9.95 17.30; Ru118 -0.32 8.15 19.43; C119 0.39 12.36 18.92; C120 -0.01 11.08 19.58; O121 0.05 10.05 18.82; C122 -0.39 11.07 20.92; C123 -0.84 9.97 21.66; C124 -1.26 10.17 23.08; O125 -0.95 8.78 21.24; H126 1.45 12.30 18.64; H127 0.24 13.23 19.55; H128 -0.16 12.49 17.98; H129 -0.37 12.03 21.43; H130 -0.55 9.65 23.74; H131 -2.24 9.70 23.24; H132 -1.30 11.22 23.36; C133 -4.20 7.66 17.78; C134 -2.91 7.31 18.44; O135 -2.18 8.31 18.74; C136 -2.60 5.97 18.72; C137 -1.52 5.52 19.48; C138 -1.38 4.06 19.79; O139 -0.60 6.26 19.98; H140 -4.86 8.14 18.50; H141 -4.01 8.38 16.98; H142 -4.71 6.79 17.37; H143 -3.31 5.22 18.38; H144 -1.36 3.93 20.88; H145 -0.42 3.71 19.41; H146 -2.18 3.47 19.36; C147 3.64 7.13 20.60; C148 2.38 7.25 19.79; O149 1.51 8.05 20.24; C150 2.24 6.46 18.64; C151 1.29 6.57 17.64; C152 1.40 5.67 16.45; O153 0.30 7.41 17.63; H154 3.80 8.04 21.18; H155 4.50 6.93 19.95; H156 3.54 6.29 21.29; H157 3.04 5.76 18.45; H158 1.83 6.22 15.61; H159 2.03 4.81 16.66; H160 0.40 5.33 16.16"}, "reactions": [{"sort": "exchange of its acac with the face's O–H", "equation": "O–H* + Ru(acac)₃ → O–Ru(acac)₂* + Hacac", "reacting_bonds": {"where_the_path's_search_began": "at an OH bonded to one Ti, with that group's own hydrogen, from a start that also touches an O atom bonded to two Ti", "bonds_to_form": ["H116–O135", "Ru118–O115"], "bonds_to_break": ["O115–H116"], "pairs_that_the_search_drew_together": ["Ru118–O89"], "bonds_free_to_break_or_stay": ["Ru118–O135", "Ru118–O139"]}, "outcome": "One saddle was found on the path. The product has a lower form, which a learned potential found and DFT relaxed, and the way to it wasn't calculated.", "doubts": ["Its rate, and any one energy for its whole equation, let the by-product leave as the product takes its settled form, which has more bonds to the face. No barrier to that was searched for, so the rate is an upper limit.", "Some of these results are doubtful; see the notes after them."], "values": [{"quantity": "barrier, from the bound molecule to the highest saddle", "eV": {"HSE06-D3(BJ)": 1.31, "optB88-vdW": 1.22, "rev-vdW-DF2": 1.25}}, {"quantity": "energy of the highest saddle, from the reactants apart", "eV": {"HSE06-D3(BJ)": -0.39, "optB88-vdW": -0.47, "rev-vdW-DF2": 0.03}}, {"quantity": "reaction energy with all the products on the surface, from the reactants apart", "eV": {"r²SCAN+rVV10": -1.32, "HSE06-D3(BJ)": -1.41, "optB88-vdW": -1.45, "rev-vdW-DF2": -0.97}, "agreement": "The slab's 4 methods with dispersion agree on the sign, and span 0.48 eV, or 36% of r²SCAN+rVV10's value."}, {"quantity": "reaction energy with the by-product in the gas, from the reactants apart", "eV": {"r²SCAN+rVV10": 0.54, "HSE06-D3(BJ)": 0.31, "optB88-vdW": 0.39, "rev-vdW-DF2": 0.58}, "agreement": "The slab's 4 methods with dispersion agree on the sign, and span 0.27 eV, or 50% of r²SCAN+rVV10's value."}, {"quantity": "the same, with the product in its settled form", "eV": {"r²SCAN+rVV10": -0.48, "HSE06-D3(BJ)": -0.73, "optB88-vdW": -0.56}}, {"quantity": "desorption energy of the by-product, which includes the surface's relaxation afterwards, with no barrier searched for", "eV": {"r²SCAN+rVV10": 1.86, "HSE06-D3(BJ)": 1.73, "optB88-vdW": 1.84, "rev-vdW-DF2": 1.54}, "agreement": "The slab's 4 methods with dispersion agree on the sign, and span 0.32 eV, or 17% of r²SCAN+rVV10's value."}], "notes": ["Where two minima follow each other on the path, the saddle between them wasn't located. They can differ in conformation or in bonding."], "states": [{"state": "the path's start", "is": "a minimum", "energy_eV": -1.15, "lengths_Å": {"H116–O135": 1.63, "Ru118–O115": 3.7, "O115–H116": 0.98, "Ru118–O89": 4.24, "Ru118–O135": 2.02, "Ru118–O139": 1.98}, "bonded_neighbours_Å": {"O89": "Ti28 1.76, Ti100 1.90", "O115": "H116 0.98, Ti100 1.78", "H116": "O115 0.98", "Ru118": "O153 1.97, O139 1.98, O149 2.00, O135 2.02, O121 2.04, O125 2.11", "O135": "C134 1.29, Ru118 2.02", "O139": "C137 1.28, Ru118 1.98"}, "bader_charges_e": {"O89": -1.1, "O115": -1.14, "H116": 0.64, "Ru118": 1.68, "O135": -1.17, "O139": -1.14, "sum over the atoms from the gas": 0.1}, "moments_muB": {"cell": 1.0, "Ru118": 0.77}, "gap_eV": {"r²SCAN+rVV10": 1.03, "HSE06-D3(BJ)": 2.42}, "dipole_e_Å": 1.33, "other_bonds_since_the_reactants": "Ti100–O125 formed"}, {"state": "the saddle", "is": "a saddle", "lengths_Å": {"H116–O135": 1.79, "Ru118–O115": 2.59, "O115–H116": 0.97, "Ru118–O89": 3.54, "Ru118–O135": 2.29}, "angles_deg": {"O115–H116–O135": 122, "Ru118–O135–H116": 86, "H116–O115–Ru118": 92, "O135–Ru118–O115": 60, "O139–Ru118–O115": 102}, "imaginary_wavenumber_per_cm": 88, "bonded_neighbours_Å": {"O89": "Ti28 1.77, Ti100 1.88", "O115": "H116 0.97, Ti100 1.83", "H116": "O115 0.97", "Ru118": "O149 1.96, O121 2.01, O153 2.01, O125 2.09, O139 2.10, O135 2.29", "O135": "C134 1.26, Ru118 2.29", "O139": "C137 1.32, Ru118 2.10, Ti28 2.31"}, "bader_charges_e": {"O89": -1.09, "O115": -1.16, "H116": 0.63, "Ru118": 1.66, "O139": -1.21}, "moments_muB": {"cell": 1.0, "Ru118": 0.78}, "gap_eV": {"r²SCAN+rVV10": 1.24, "HSE06-D3(BJ)": 2.67}, "dipole_e_Å": 1.69, "other_bonds_since_the_reactants": "Ti28–O139 and Ti100–O125 formed"}, {"state": "intermediate 1", "is": "a minimum", "energy_eV": -1.4, "lengths_Å": {"H116–O135": 1.48, "Ru118–O115": 2.04, "O115–H116": 1.03, "Ru118–O89": 3.43, "Ru118–O135": 3.58, "Ru118–O139": 2.13}, "bonded_neighbours_Å": {"O89": "Ti28 1.76, Ti100 1.87", "O115": "H116 1.03, Ti100 1.88, Ru118 2.04", "H116": "O115 1.03", "Ru118": "O121 1.97, O149 1.98, O153 1.99, O125 2.02, O115 2.04, O139 2.13", "O135": "C134 1.24", "O139": "C137 1.33, Ru118 2.13, Ti28 2.24"}, "bader_charges_e": {"O89": -1.08, "O115": -1.17, "H116": 0.67, "Ru118": 1.67, "O139": -1.22}, "moments_muB": {"cell": 1.0, "Ru118": 0.77}, "gap_eV": {"r²SCAN+rVV10": 0.89, "HSE06-D3(BJ)": 2.37}, "dipole_e_Å": 1.52, "other_bonds_since_the_reactants": "Ti28–O139 and Ti100–O125 formed"}, {"state": "the path's end", "is": "a minimum", "energy_eV": -1.32, "lengths_Å": {"H116–O135": 1.08, "Ru118–O115": 2.0, "O115–H116": 1.37, "Ru118–O89": 3.47, "Ru118–O135": 3.52, "Ru118–O139": 2.13}, "bonded_neighbours_Å": {"O89": "Ti28 1.75, Ti100 1.89", "O115": "Ti100 1.81, Ru118 2.00", "H116": "O135 1.08", "Ru118": "O121 1.97, O149 1.99, O115 2.00, O153 2.01, O125 2.02, O139 2.13", "O135": "H116 1.08, C134 1.28", "O139": "C137 1.30, Ru118 2.13, Ti28 2.37"}, "bader_charges_e": {"O89": -1.08, "O115": -1.07, "H116": 0.67, "Ru118": 1.66, "O135": -1.21, "O139": -1.23}, "moments_muB": {"cell": 1.0, "Ru118": 0.77}, "gap_eV": {"r²SCAN+rVV10": 0.88, "HSE06-D3(BJ)": 2.35}, "dipole_e_Å": 1.61, "other_bonds_since_the_reactants": "Ti28–O139 and Ti100–O125 formed"}, {"state": "the surface after the step", "is": "a minimum", "lengths_Å": {"Ru118–O115": 1.94, "Ru118–O89": 3.69}, "bonded_neighbours_Å": {"O89": "Ti28 1.75, Ti100 1.91", "O115": "Ti100 1.76, Ru118 1.94", "Ru118": "O121 1.94, O115 1.94, O153 1.99, O125 2.00, O149 2.00"}, "bader_charges_e": {"O89": -1.11, "O115": -0.99, "Ru118": 1.62}, "moments_muB": {"cell": 1.0, "Ru118": 0.77}, "gap_eV": {"r²SCAN+rVV10": 0.92, "HSE06-D3(BJ)": 2.32}, "band_edges_from_the_vacuum_eV": {"r²SCAN+rVV10": {"highest_filled": -4.27, "lowest_empty": -3.35}, "HSE06-D3(BJ)": {"highest_filled": -5.13, "lowest_empty": -2.81}}, "dipole_e_Å": 1.39}, {"state": "the leaving gas", "is": "a molecule of C₅H₈O₂", "lengths_Å": {"H116–O135": 1.04}, "bonded_neighbours_Å": {"H116": "O135 1.04", "O135": "H116 1.04, C134 1.31", "O139": "C137 1.25"}, "bader_charges_e": {"H116": 0.65}, "homo_lumo_gap_eV": {"r²SCAN+rVV10": 4.02, "HSE06-D3(BJ)": 4.88}}, {"state": "the settled product", "bonded_neighbours_Å": {"O89": "Ti28 1.76, Ti100 1.87", "O115": "Ti100 1.73, Ru118 2.04", "Ru118": "O149 1.96, O153 1.98, O121 2.00, O125 2.01, O71 2.03, O115 2.04"}, "bader_charges_e": {"O89": -1.11, "O115": -0.95, "Ru118": 1.69}, "moments_muB": {"cell": 1.0, "Ru118": 0.79}, "gap_eV": {"r²SCAN+rVV10": 0.89, "HSE06-D3(BJ)": 2.28}, "dipole_e_Å": 1.1}], "vibrations_at_its_top": {"method": "r²SCAN+rVV10, harmonic, with imaginary wavenumbers written as negative", "moving_atoms": "C15H22O7Ru", "zero_point_energy_less_the_reactants_eV": 0.02, "wavenumbers_per_cm": [3679, 3197, 3185, 3184, 3145, 3143, 3141, 3140, 3139, 3138, 3099, 3098, 3096, 3094, 3092, 3091, 3033, 3028, 3022, 3021, 3011, 3008, 1615, 1577, 1573, 1542, 1532, 1524, 1485, 1472, 1472, 1468, 1467, 1466, 1464, 1461, 1454, 1453, 1443, 1442, 1421, 1386, 1384, 1382, 1379, 1379, 1376, 1376, 1369, 1296, 1286, 1267, 1210, 1203, 1178, 1049, 1045, 1041, 1040, 1038, 1038, 1032, 1031, 1030, 1025, 1023, 1022, 963, 957, 954, 948, 939, 933, 792, 787, 776, 699, 697, 685, 668, 664, 644, 636, 632, 626, 598, 587, 553, 552, 521, 511, 471, 460, 447, 437, 429, 420, 352, 332, 317, 304, 293, 280, 270, 257, 249, 244, 239, 221, 220, 202, 197, 189, 184, 182, 176, 173, 130, 117, 116, 112, 102, 97, 84, 75, 70, 65, 57, 51, 44, 39, 23, 16, -45, -72]}, "positions_Å": {"the saddle": "Ti28 2.58 10.09 15.85; O89 1.20 9.16 15.28; Ti100 -0.47 8.29 15.32; O115 -1.43 9.19 16.58; H116 -1.50 10.15 16.74; Ru118 0.11 8.86 18.63; C119 -3.05 6.07 19.32; C120 -1.72 6.63 18.90; O121 -1.53 7.85 19.20; C122 -0.82 5.79 18.21; C123 0.24 6.20 17.43; C124 1.17 5.22 16.81; O125 0.52 7.45 17.15; H126 -3.77 6.27 18.53; H127 -3.39 6.56 20.23; H128 -3.00 4.99 19.46; H129 -1.04 4.73 18.22; H130 2.09 5.21 17.42; H131 1.48 5.54 15.82; H132 0.76 4.21 16.77; C133 -0.73 13.29 18.34; C134 -0.01 11.98 18.45; O135 -0.62 10.95 18.07; C136 1.29 11.95 19.01; C137 2.14 10.89 18.83; C138 3.46 10.79 19.51; O139 1.84 9.88 18.03; H140 -0.05 14.13 18.31; H141 -1.36 13.29 17.44; H142 -1.40 13.39 19.20; H143 1.65 12.82 19.55; H144 4.20 10.35 18.84; H145 3.35 10.10 20.35; H146 3.81 11.75 19.89; C147 2.02 6.18 21.27; C148 1.21 7.37 20.86; O149 1.20 7.55 19.58; C150 0.57 8.17 21.79; C151 -0.08 9.38 21.50; C152 -0.63 10.22 22.61; O153 -0.22 9.88 20.34; H154 2.08 6.08 22.35; H155 3.03 6.27 20.86; H156 1.58 5.28 20.84; H157 0.66 7.89 22.83; H158 -0.44 9.79 23.59; H159 -0.18 11.22 22.56; H160 -1.70 10.35 22.46", "the surface after the step": "Ti28 2.68 10.07 15.62; O89 1.36 8.98 15.29; Ti100 -0.42 8.30 15.35; O115 -1.01 9.20 16.75; Ru118 -0.49 8.36 18.42; C119 -3.05 5.05 18.72; C120 -1.81 5.84 18.46; O121 -1.94 7.10 18.68; C122 -0.67 5.19 17.96; C123 0.45 5.80 17.41; C124 1.57 5.02 16.82; O125 0.61 7.09 17.33; H126 -3.64 5.01 17.80; H127 -3.66 5.53 19.49; H128 -2.82 4.03 19.00; H129 -0.72 4.11 17.90; H130 2.47 5.18 17.43; H131 1.80 5.41 15.83; H132 1.35 3.96 16.76; C147 0.37 6.89 22.33; C148 -0.25 7.73 21.26; O149 0.29 7.62 20.11; C150 -1.29 8.61 21.57; C151 -1.82 9.58 20.70; C152 -2.81 10.58 21.20; O153 -1.50 9.71 19.47; H154 -0.17 6.96 23.27; H155 1.40 7.20 22.49; H156 0.40 5.85 22.00; H157 -1.64 8.62 22.59; H158 -3.02 10.46 22.26; H159 -2.42 11.59 21.02; H160 -3.73 10.49 20.63"}, "notes_on_the_results": {"doubts": ["O115–H116 parted between intermediate 1 and the path's end, where no saddle was located, so the saddles given are those of other parts of the step."]}}, {"sort": "scission of its Ru–acac bond", "equation": "Ru(acac)₃ → Ru(acac)₂* + acac*", "reacting_bonds": {"where_the_path's_search_began": "with the molecule's Ru brought to an OH bonded to one Ti, and its O to a Ti atom bonded to five O", "bonds_to_form": ["Ru118–O115", "O153–Ti28"], "bonds_to_break": ["Ru118–O149", "Ru118–O153"]}, "outcome": "Two saddles were found on the path.", "values": [{"quantity": "barrier, from the bound molecule to the highest saddle", "eV": {"r²SCAN+rVV10": 1.45, "HSE06-D3(BJ)": 1.53, "optB88-vdW": 1.43, "rev-vdW-DF2": 1.47}, "agreement": "The slab's 4 methods with dispersion span 0.10 eV, or 7% of r²SCAN+rVV10's value."}, {"quantity": "energy of the highest saddle, from the reactants apart", "eV": {"r²SCAN+rVV10": -0.06, "HSE06-D3(BJ)": -0.17, "optB88-vdW": -0.25, "rev-vdW-DF2": 0.24}, "agreement": "The slab's 4 methods with dispersion disagree on the sign, and span 0.49 eV, about a value near zero."}, {"quantity": "reaction energy with all the products on the surface, from the reactants apart", "eV": {"r²SCAN+rVV10": -0.98, "HSE06-D3(BJ)": -1.1, "optB88-vdW": -1.1, "rev-vdW-DF2": -0.66}, "agreement": "The slab's 4 methods with dispersion agree on the sign, and span 0.44 eV, or 45% of r²SCAN+rVV10's value."}], "notes": ["Where two minima follow each other on the path, the saddle between them wasn't located. They can differ in conformation or in bonding.", "HSE06-D3(BJ)'s values are less sure, since the program warned of saddle 1 (dispersion reference change)."], "states": [{"state": "saddle 1", "is": "a saddle", "energy_eV": -0.06, "lengths_Å": {"Ru118–O115": 2.59, "O153–Ti28": 2.22, "Ru118–O149": 2.04, "Ru118–O153": 2.9}, "angles_deg": {"O149–Ru118–O115": 115, "O153–Ru118–O115": 54, "Ru118–O153–Ti28": 123}, "imaginary_wavenumber_per_cm": 55, "bonded_neighbours_Å": {"Ti28": "O89 1.78, O38 1.85, O14 1.97, O102 2.06, O112 2.11, O153 2.22", "O115": "H116 0.99, Ti100 1.83", "Ru118": "O125 1.93, O135 1.96, O139 2.00, O121 2.01, O149 2.04", "O149": "C148 1.26, Ru118 2.04", "O153": "C151 1.30, Ti28 2.22"}, "bader_charges_e": {"Ti28": 2.35, "O115": -1.17, "Ru118": 1.68, "O153": -1.24, "sum over the atoms from the gas": 0.11}, "moments_muB": {"cell": 1.0, "Ru118": 0.82}, "gap_eV": {"r²SCAN+rVV10": 0.9, "HSE06-D3(BJ)": 2.22}, "dipole_e_Å": 1.11}, {"state": "the path's end", "is": "a minimum", "energy_eV": -0.98, "lengths_Å": {"Ru118–O115": 2.09, "O153–Ti28": 2.0, "Ru118–O149": 3.6, "Ru118–O153": 3.36}, "bonded_neighbours_Å": {"Ti28": "O89 1.79, O38 1.85, O153 2.00, O14 2.05, O102 2.08, O112 2.09", "O115": "H116 0.97, Ti100 1.92, Ru118 2.09", "Ru118": "O125 1.98, O121 1.98, O139 2.00, O135 2.01, O115 2.09, C150 2.24", "O149": "C148 1.21", "O153": "C151 1.26, Ti28 2.00"}, "bader_charges_e": {"Ti28": 2.37, "O115": -1.17, "Ru118": 1.57, "O153": -1.21, "sum over the atoms from the gas": 0.06}, "moments_muB": {"cell": 1.0, "Ru118": 0.79}, "gap_eV": {"r²SCAN+rVV10": 0.82, "HSE06-D3(BJ)": 2.16}, "dipole_e_Å": 1.0, "other_bonds_since_the_reactants": "Ru118–C150 formed"}]}], "rates": {"about": "Rates are by transition-state theory, from each named method's energies on r²SCAN+rVV10's structures, with a value for each temperature. The spread is the range of the methods' logarithms. rev-vdW-DF2 and optB88-vdW are close kin, so their agreement shows little. Gases are ideal, with their translation, rigid rotation, symmetry number and spin. Calculated vibrations are r²SCAN+rVV10's harmonic ones, of the whole molecule and of the surface's light atoms that it engages. A small imaginary one counts as real, and any under 50 cm⁻¹ is raised to that. Estimated vibrations come from a rule of ours, which turns a gas's rigid motions into soft vibrations and is fitted to calculated ones, so their prefactors are only typical ones. On 919 calculated states, most of them outside that fit, it misses the free energy's thermal part by 12% on average (about 13-fold in a rate at 280 °C), and by far more with bulky ligands, so it's shifted to match a like calculated state where there is one. Every site is taken to cover 0.2 nm², to match the calculated one, to ignore its neighbours and to trap each molecule that strikes it while it's empty. Desorption follows from that by detailed balance. “At once” marks a constant over kT/h, about 10¹³ s⁻¹, where this theory fails and no spread is given. A reaction's rate is how fast an unreacted site is converted for good, if that were its only reaction. A product can fall back until its by-product leaves, or until a further step uses it up, which is assumed to take a second. Only the time that a site spends unreacted is counted, so a rate can exceed that step's. The rate includes the wait for a molecule, so it can't exceed the collisions, and methods that all reach that limit may still differ on the barrier. Tunnelling, other conformers and a weakly bound molecule's free gliding are left out, so the spread isn't the whole error. These are single steps on an ideal face, and not rates of growth.", "celsius": [150, 250, 350, 450], "gas_pressure_Pa": 10, "log10_collisions_with_a_site_per_second": [4.1, 4.1, 4.0, 4.0], "the_whole_molecule": {"vibrations": "calculated", "entropy_of_adsorption_J_per_mol_K_at_250_C_and_1_bar": -242, "desorption": {"log10_prefactor_per_second_at_250_C": 20.5, "arrhenius_activation_energy_eV_at_250_C": {"r²SCAN+rVV10": 1.41, "rev-vdW-DF2": 1.12, "optB88-vdW": 1.58, "HSE06-D3(BJ)": 1.59}, "log10_rate_constant_per_second": {"r²SCAN+rVV10": [3.7, 6.9, 9.1, 10.6], "rev-vdW-DF2": [7.1, 9.6, 11.4, 12.6], "optB88-vdW": [1.6, 5.2, 7.7, 9.4], "HSE06-D3(BJ)": [1.5, 5.1, 7.6, 9.3], "spread": [5.6, 4.5, 3.8, 3.3]}}, "log10_share_of_sites_taken_if_it_did_not_react": {"r²SCAN+rVV10": [-0.1, -2.9, -5.1, -6.6], "rev-vdW-DF2": [-3.0, -5.6, -7.3, -8.6], "optB88-vdW": [0.0, -1.2, -3.7, -5.4], "HSE06-D3(BJ)": [0.0, -1.1, -3.6, -5.3], "spread": [3.0, 4.5, 3.7, 3.3]}}, "reactions": [{"equation": "O–H* + Ru(acac)₃ → O–Ru(acac)₂* + Hacac", "vibrations": "calculated", "over_its_transition_state_from_the_bound_molecule": {"log10_prefactor_per_second_at_250_C": 12.3, "arrhenius_activation_energy_eV_at_250_C": {"r²SCAN+rVV10": 1.16, "rev-vdW-DF2": 1.24, "HSE06-D3(BJ)": 1.29}, "log10_rate_constant_per_second": {"rev-vdW-DF2": [0.4, 2.3, 3.7], "optB88-vdW": [-2.0, 2.6, 4.0], "HSE06-D3(BJ)": [-0.1, 1.9, 3.3]}}, "log10_reverse_rate_constant_per_second": {"rev-vdW-DF2": [0.6, 4.6], "optB88-vdW": [4.6], "HSE06-D3(BJ)": [0.2, 2.7, 5.5]}, "log10_chance_that_a_colliding_molecule_reacts_before_it_leaves": {"rev-vdW-DF2": [-9.5, -9.2, -9.1, -8.9], "optB88-vdW": [-3.6, -4.5, -5.1, -5.5], "HSE06-D3(BJ)": [-4.6, -5.3, -5.7, -6.0]}, "log10_rate_per_site_per_second_if_it_were_the_only_reaction": {"rev-vdW-DF2": [-5.4, -5.0, -4.9], "optB88-vdW": [-2.0, -0.5, -1.0], "HSE06-D3(BJ)": [-2.0]}}, {"equation": "Ru(acac)₃ → Ru(acac)₂* + acac*", "note": "By r²SCAN+rVV10 at 150 °C its product mostly falls back, so its rate rests on the assumed further step, and would be higher if that is quicker.", "vibrations": "calculated and estimated", "over_its_transition_state_from_the_bound_molecule": {"log10_prefactor_per_second_at_250_C": 12.3, "log10_rate_constant_per_second": {"r²SCAN+rVV10": [-4.8, 2.3], "rev-vdW-DF2": [-5.0, 0.6, 2.2], "optB88-vdW": [-4.5, -1.3, 0.9, 2.5], "HSE06-D3(BJ)": [-5.7, -2.3, 0.1, 1.8]}}, "log10_rate_per_site_per_second_if_it_were_the_only_reaction": {"r²SCAN+rVV10": [-6.6, -8.2, -9.7, -10.7], "rev-vdW-DF2": [-9.8, -11.2, -12.2, -12.9], "optB88-vdW": [-7.0, -7.0, -8.6, -9.8], "HSE06-D3(BJ)": [-7.1, -7.0, -8.6, -9.8], "spread": [3.2, 4.2, 3.6]}}]}, "notes_on_the_results": {"doubts": ["This is one patch of 1.5 nm² of one glass, whose sites differ from each other and from other patches'. It has a hollow about 5 Å deep. In r²SCAN+rVV10 its three water molecules gain 1.35, 1.05 and 0.44 eV in turn, so the last is too weakly bound to stay even in moist air, and the second would probably desorb in a hot, dry reactor.", "The lowest pose, at -1.76 eV in r²SCAN+rVV10, has one of the molecule's own bonds open. It isn't taken as the bound molecule, as a reaction's path opens such a bond on its way. That can be easy, and a molecule that settles in that pose is held more firmly, and may face higher barriers, than is given.", "D3's coefficients for Ru switch near these structures, by a step of about 0.11 eV for each such atom, so HSE06-D3(BJ)'s values are less sure."]}, "run_times": ["placing of the adsorbate's starts, by geometry alone: 11 s on 4 vCPUs (Intel Xeon).", "relaxations with a learned potential, and not DFT, 2 runs (160 atoms): 3 to 86 s each on one shared H100.", "anneals by molecular dynamics, and relaxations with a learned potential, and not DFT, 3 runs (145 to 160 atoms): 44 to 65 s each on one shared H100.", "search for poses with the learned potential PET-MAD-S 1.6.0 and D3 (160 atoms): 2,388 s on 16 vCPUs (AMD EPYC).", "r²SCAN+rVV10 relaxation, with the learned potential PET-MAD choosing the steps, 16 runs (117 to 160 atoms): 66 to 1,591 s each on 16 vCPUs (AMD EPYC, Intel Xeon).", "r²SCAN+rVV10 single point, with a search for lower electronic states, 22 runs (117 to 160 atoms): 96 to 681 s each on 16 vCPUs (AMD EPYC, Intel Xeon).", "r²SCAN+rVV10 relaxation of a molecule in the DFT code, with the learned potential PET-MAD choosing the steps (43 atoms): 376 s on 16 vCPUs (AMD EPYC).", "r²SCAN+rVV10 single point of a molecule in the DFT code, with a search for lower electronic states (43 atoms): 114 s on 16 vCPUs (AMD EPYC).", "search for the step's paths with the learned potential PET-MAD and D3(BJ), 2 runs (160 atoms): 7,566 to 14,480 s each on 32 vCPUs (AMD EPYC).", "first guesses at the step's saddles with the learned potential PET-MAD and D3(BJ), 2 runs (160 atoms): 616 to 699 s each on 16 vCPUs (Intel Xeon).", "searches for saddles and their ends with a learned potential, and not DFT, 6 runs (160 atoms): 16 to 827 s each on one shared H100.", "turning groups about their bonds, with no energies, 2 runs: 4 s each on 4 vCPUs (Intel Xeon).", "checks of the proposed structures with the learned potential PET-MAD and D3(BJ), 2 runs (160 atoms): 409 to 926 s each on 8 vCPUs (AMD EPYC, Intel Xeon).", "r²SCAN+rVV10 search for saddles and their ends in the DFT code, with the learned potential PET-MAD choosing the steps, 2 runs (160 atoms): 2,638 to 9,861 s each on 32 vCPUs (AMD EPYC, Intel Xeon).", "r²SCAN+rVV10 search for saddles and their ends in the DFT code, with the learned potential PET-MAD choosing the steps, 2 runs (160 atoms): 3,969 to 5,459 s each on 16 vCPUs (AMD EPYC).", "r²SCAN+rVV10 relaxation of a molecule in the DFT code, with the learned potential PET-MAD choosing the steps (15 atoms): 93 s on 8 vCPUs (Intel Xeon).", "r²SCAN+rVV10 single point of a molecule in the DFT code, with a search for lower electronic states (15 atoms): 97 s on 8 vCPUs (Intel Xeon).", "rev-vdW-DF2 single point, with a search for lower electronic states, 3 runs (117 to 160 atoms): 49 to 483 s each on 16 vCPUs (AMD EPYC, Intel Xeon).", "optB88-vdW single point, with a search for lower electronic states, 3 runs (117 to 160 atoms): 92 to 250 s each on 16 vCPUs (AMD EPYC, Intel Xeon).", "HSE06-D3(BJ) single point, with a search for lower electronic states, 2 runs (145 to 160 atoms): 845 to 1,230 s each on 16 vCPUs (AMD EPYC, Intel Xeon).", "rev-vdW-DF2 single point of a molecule in the DFT code, with a search for lower electronic states (43 atoms): 78 s on 16 vCPUs (AMD EPYC).", "optB88-vdW single point of a molecule in the DFT code, with a search for lower electronic states (43 atoms): 86 s on 16 vCPUs (AMD EPYC).", "HSE06-D3(BJ) single point of a molecule in the DFT code, with a search for lower electronic states (43 atoms): 18 s on one H200.", "rev-vdW-DF2 single point of a molecule in the DFT code, with a search for lower electronic states (15 atoms): 34 s on 8 vCPUs (AMD EPYC).", "optB88-vdW single point of a molecule in the DFT code, with a search for lower electronic states (15 atoms): 36 s on 8 vCPUs (AMD EPYC).", "HSE06-D3(BJ) single point of a molecule in the DFT code, with a search for lower electronic states (15 atoms): 50 s on 8 vCPUs (AMD EPYC).", "HSE06-D3(BJ) single point, with a search for lower electronic states (117 atoms): 17 s on one H200.", "rev-vdW-DF2 single points on 5 structures in the DFT code, with a search for lower electronic states (160 atoms): 1,165 s on 16 vCPUs (Intel Xeon).", "optB88-vdW single points on 5 structures in the DFT code, with a search for lower electronic states (160 atoms): 845 s on 16 vCPUs (AMD EPYC).", "HSE06-D3(BJ) single points on 5 structures in the DFT code, with a search for lower electronic states (160 atoms): 4,584 s on 16 vCPUs (AMD EPYC).", "rev-vdW-DF2 single points on 4 structures in the DFT code, with a search for lower electronic states (160 atoms): 659 s on 16 vCPUs (AMD EPYC).", "optB88-vdW single points on 4 structures in the DFT code, with a search for lower electronic states (160 atoms): 1,070 s on 16 vCPUs (Intel Xeon).", "HSE06-D3(BJ) single points on 4 structures in the DFT code, with a search for lower electronic states (160 atoms): 2,897 s on 16 vCPUs (AMD EPYC).", "r²SCAN+rVV10 force constants by finite differences in the DFT code, 26 runs (43 to 160 atoms): 114 to 8,394 s each on 16 vCPUs (AMD EPYC, Intel Xeon).", "r²SCAN+rVV10 force constants by finite differences in the DFT code (15 atoms): 583 s on 8 vCPUs (AMD EPYC)."]}